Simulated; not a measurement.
{"film": "organosilicate glass (SiCOH) with one methyl group to each Si", "guest": "Os", "charge": "0", "method": "Plane-wave PAW DFT in our DFT code, at Γ, in fixed periodic cells with one added atom of the guest. Many starts were proposed by a learned potential, and r²SCAN found every structure here, with a cutoff of 330 eV, coarse grids and a held total spin. Energies are single points at those structures, with a free spin and the program's search for lower electronic states, in r²SCAN, r²SCAN+rVV10 and PBEsol at 570 eV, and in HSE06 and DD-PBE0 at 510 eV. (The cutoffs are smooth, and the program's warnings quote their upper ends, 10% higher.) Another method may prefer another site, spin or path than r²SCAN's. DD-PBE0 is PBE0 with 1/ε∞ of exact exchange, here 0.47. A full shell with a wide gap was tested for a magnetic state only in r²SCAN. There is no spin–orbit coupling, and no thermal or zero-point term. A cell's highest filled and lowest empty Kohn–Sham levels are given where they lie at the guest, shifted for its images, which can put them outside the gap.", "cells": "The film is modelled by 5 periodic cells, with no surface, which were chosen from 12 for a low energy and a wide gap. Each was built from chosen groups, with no dangling bond, by Wooten, Winer and Weaire's bond switching on our own rough springs, at a chosen 1.3 g/cm³, so its chemistry is assumed, and a deposited film has more defects. The learned potential PET-MAD-S 1.6 then relaxed each, with or without a brief anneal, and kept whichever of 70 or more local disturbances lowered it, and r²SCAN+rVV10 relaxed it to zero stress. This record uses 3 of them.", "check_against_measurements": "This film and charge haven't been checked. In the method's main check, which it missed, singly charged ions' barriers in SiO₂ and As₂Se₃ were about a quarter too low. Six looser comparisons were from 56% too low to 31% too high, and four disputed or doubtful measurements were missed by factors of 2 to 9.", "known_errors": "Cells' barriers scatter by a median 21% of their mean. A missed chain leaves a barrier too high, and a missed site too low. Searched twice as hard from another seed, 11 barriers under 2.8 eV moved by a mean of 7% (37% at worst). Higher ones are usually too high: 11 moved by a mean of 12% (39% at worst), mostly downwards. The RPA, at r²SCAN's structures, differed from 113 full shells' barriers by a mean of 4%, and VASP's r²SCAN from 14 barriers by 1%. In cells four times as large, 9 barriers at charge +1 moved by a mean of 1.4%, and 3 other saddles weren't found again. Real films have rarer and deeper traps, and other defects, than a few small cells do.", "film_alone": {"atoms_in_a_cell": {"Si": 22, "C": 22, "O": 33, "H": 66}, "density_g_per_cm3": 1.5, "r²SCAN_permittivity_at_Γ_as_a_median_of_three_cells": {"static": 3.07, "optical": 2.14}, "gap_at_Γ_eV": {"r²SCAN": 6.06, "r²SCAN+rVV10": 5.91, "PBEsol": 5.47, "HSE06": 6.88, "DD-PBE0": 9.55}}, "definitions": "A cell's barrier is the highest top on the lowest chain of hops found that takes the guest from its lowest site to a site at least 10 Å away, and counts from the lowest site. The search, in r²SCAN, pulled the guest from the low sites in many directions, ran elastic bands between some of them, converged the saddles that mattered, and relaxed to both sides of each. The other methods were run only at the first site and r²SCAN's one or two highest tops, so they can miss their own highest. It's that atom's own barrier, with no field and no other defect. The charge is the whole cell's, and the barrier has no correction for its images. The film's strain energy is that of its atoms as they stand, with the guest taken away, over the untouched film. Its lasting change compares the last site with the first, each emptied and relaxed. Two of the film's atoms count as bonded up to 0.33 Å over their covalent radii's sum, unless both are Si, Ge, B or P and they share two or more N, O or C neighbours. A bond is listed as broken or made only if their distance also changes by over 0.5 Å, and a metal's contacts with metals, Si or Ge aren't listed.", "this_charge's_mean_energy_over_the_stablest_at_mid-gap_eV": {"r²SCAN": 0.0, "HSE06": 0.0}, "mean_barrier_eV": {"r²SCAN": 3.34, "r²SCAN+rVV10": 3.29, "PBEsol": 2.98, "HSE06": 3.37, "DD-PBE0": 3.4}, "methods_spread_percent_of_r²SCAN's": 13, "methods_agree_on_the_cells'_order": true, "rates": {"about": "log₁₀ of the rate a second of such a move, from each method's mean barrier, with an assumed prefactor of 10¹³ a second, no field, and the film and the charge unchanged. An error of 0.2 eV is 1.5 powers of ten at 400 °C.", "100 °C": {"r²SCAN": -32.1, "r²SCAN+rVV10": -31.4, "PBEsol": -27.2, "HSE06": -32.5, "DD-PBE0": -32.9, "r²SCAN's_slowest_and_fastest_cells": [-39.4, -23.6]}, "400 °C": {"r²SCAN": -12.0, "r²SCAN+rVV10": -11.6, "PBEsol": -9.3, "HSE06": -12.2, "DD-PBE0": -12.5, "r²SCAN's_slowest_and_fastest_cells": [-16.1, -7.3]}}, "by_cell": {"cell 1": {"search": "481 pulls (190 of them drawing together atoms of the film that had lost a bond) and 16 bands met 456 sites and 10 converged saddles, in 39,010 force calls, of which the last 1,466 gained little or nothing.", "barrier_eV": {"r²SCAN": 3.88, "r²SCAN+rVV10": 3.84, "PBEsol": 3.59, "HSE06": 3.94, "DD-PBE0": 4.14}, "r²SCAN": {"lowest_site": {"film's_bonds_changed": {"broken": {"Si–C": 1, "C–H": 5}, "made": {"C–C": 1, "C–H": 2}}, "neighbours_Å": "H 1.57, H 1.59, H 1.62, C 2.19, C 2.21, Si 2.35, O 2.47, O 2.63", "guest's_Bader_charge_e": 0.19, "cell's_moment_μB": 0, "highest_filled_level": {"over_the_film's_valence_edge_eV": 1.91, "share_on_the_guest": 0.64}, "lowest_empty_level": {"over_the_film's_valence_edge_eV": 5.27, "share_on_the_guest": 0.37}, "film's_strain_energy_eV": 10.28, "atoms_within_3.6_Å_of_the_guest_xyz": "H 1.00 1.20 -0.12; H -0.34 1.15 -1.04; H -0.93 -0.22 -1.31; C 1.72 -0.66 1.18; C 0.69 -0.29 2.08; Si 1.32 -0.87 -1.74; O -2.00 0.75 1.24; O -1.86 -1.74 0.68; H 0.13 -1.12 2.50; H 2.57 -0.02 1.04; H 1.93 -1.71 1.02; Si -2.67 -0.69 1.66; O 0.52 -2.10 -2.53; O 1.70 0.18 -2.95; Si 0.69 1.24 3.13; O 2.80 -1.55 -1.39; O -0.37 2.36 2.57; Si -1.89 2.25 2.00"}, "highest_top": {"distance_from_the_lowest_site_Å": 7.8, "film's_bonds_changed_since_then": {"broken": {"C–H": 2}, "made": {"Si–C": 1, "C–H": 2}}, "neighbours_Å": "H 1.54, H 1.56, H 1.59, H 1.64, O 2.33", "guest's_Bader_charge_e": 0.67, "cell's_moment_μB": 0, "highest_filled_level": {"over_the_film's_valence_edge_eV": 2.05, "share_on_the_guest": 0.31}, "lowest_empty_level": {"over_the_film's_valence_edge_eV": 4.67, "share_on_the_guest": 0.37}, "film's_strain_energy_eV": 11.29, "atoms_within_3.6_Å_of_the_guest_xyz": "H -0.32 1.50 -0.16; H -1.12 0.16 -1.08; H -1.46 -0.60 0.22; H -0.36 -0.46 1.53; C -0.40 0.80 2.00; O 2.28 0.46 -0.18; H -1.08 1.62 1.76; O 0.63 -2.67 -0.07; H -0.98 0.25 2.78; C 1.20 0.56 -2.75; Si 2.51 -0.13 -1.75; H -0.88 -1.71 -2.54; H 0.93 1.61 -2.73; Si 2.61 2.00 0.32; Si 1.10 1.43 2.91; O 2.38 -1.75 -1.75; Si 1.15 -2.81 -1.63; O 1.72 -2.03 2.22; H -1.53 3.05 -0.69; O 2.16 2.06 1.87; H -3.31 0.05 -1.25; O 1.76 3.04 -0.58"}, "hops": [{"top_eV": 1.93, "top_is": "the highest point of a pull or a band, as no saddle converged", "neighbours_at_the_top_Å": "H 1.54, H 1.58, H 1.99, C 2.13, Si 2.36, O 2.40", "next_site_eV": 0.93, "neighbours_there_Å": "H 1.57, H 1.59, C 2.04, H 2.05, H 2.21, Si 2.27", "guest_moves_Å": 1.6, "film's_largest_move_Å": 3.5, "lesser_sites_passed": 2}, {"top_eV": 3.84, "top_is": "the highest point of a pull or a band, as no saddle converged", "neighbours_at_the_top_Å": "H 1.57, H 1.58, H 1.65, O 2.44, Si 2.65", "next_site_eV": 1.98, "neighbours_there_Å": "H 1.55, H 1.57, H 1.58, C 2.04, H 2.07, O 2.38", "guest_moves_Å": 3.1, "film's_largest_move_Å": 3.5, "lesser_sites_passed": 2}, {"top_eV": 3.51, "top_is": "the highest point of a pull or a band, as no saddle converged", "neighbours_at_the_top_Å": "H 1.57, H 1.59, H 1.70, H 2.27, H 2.33, O 2.63", "next_site_eV": 1.93, "neighbours_there_Å": "H 1.56, H 1.57, H 1.57, C 2.02, H 2.04, H 2.06", "guest_moves_Å": 1.2, "film's_largest_move_Å": 1.9}, {"top_eV": 2.95, "top_is": "the highest point of a pull or a band, as no saddle converged", "neighbours_at_the_top_Å": "H 1.57, H 1.58, H 1.58, H 2.08, H 2.15, C 2.18, H 2.18", "next_site_eV": 1.93, "neighbours_there_Å": "H 1.56, H 1.57, H 1.59, C 2.09, H 2.09, O 2.32", "guest_moves_Å": 2.1, "film's_largest_move_Å": 3.5}, {"top_eV": 3.88, "top_is": "the highest point of a pull or a band, as no saddle converged", "neighbours_at_the_top_Å": "H 1.54, H 1.56, H 1.59, H 1.64, O 2.33", "next_site_eV": 1.3, "neighbours_there_Å": "H 1.56, H 1.58, H 1.58, C 2.14, O 2.39, O 2.40, O 2.59", "guest_moves_Å": 3.9, "film's_largest_move_Å": 4.1, "lesser_sites_passed": 1}, {"top_eV": 2.92, "top_is": "the highest point of a pull or a band, as no saddle converged", "neighbours_at_the_top_Å": "H 1.55, H 1.57, H 1.60, C 2.08, O 2.28, O 2.32", "next_site_eV": 1.96, "neighbours_there_Å": "H 1.56, H 1.57, H 1.58, C 2.09, H 2.21, O 2.31", "guest_moves_Å": 5.4, "film's_largest_move_Å": 6.3, "lesser_sites_passed": 3}], "film's_bonds_changed_at_the_end": {"broken": {"C–H": 2}, "made": {"Si–C": 1, "C–H": 2}}, "lasting_change_in_the_film_eV": -1.04}}, "cell 2": {"search": "1325 pulls (613 of them drawing together atoms of the film that had lost a bond) and 44 bands met 990 sites and 49 converged saddles, in 87,864 force calls, of which the last 3,721 gained little or nothing. It had gone on from a lower site that was found after it first ended.", "barrier_eV": {"r²SCAN": 2.71, "r²SCAN+rVV10": 2.68, "PBEsol": 2.51, "HSE06": 2.61, "DD-PBE0": 2.48}, "r²SCAN": {"lowest_site": {"film's_bonds_changed": {"broken": {"Si–C": 3, "C–H": 1}, "made": {"Si–C": 2}}, "neighbours_Å": "H 1.58, C 1.97, C 2.02, Si 2.33", "guest's_Bader_charge_e": 0.1, "cell's_moment_μB": 0, "highest_filled_level": {"over_the_film's_valence_edge_eV": 2.07, "share_on_the_guest": 0.68}, "lowest_empty_level": {"over_the_film's_valence_edge_eV": 4.23, "share_on_the_guest": 0.38}, "film's_strain_energy_eV": 8.99, "atoms_within_3.6_Å_of_the_guest_xyz": "H -0.99 -0.72 1.00; C 1.81 -0.75 0.16; C -0.95 0.11 -1.78; Si 0.03 2.09 1.03; H 1.95 -0.70 1.26; H -1.73 -0.67 -1.70; H 2.56 -0.12 -0.33; H 1.87 -1.79 -0.18; H -1.47 1.08 -1.86; O -0.99 3.06 0.19; O -0.48 2.05 2.60; Si -0.11 -0.27 -3.39; H -2.83 0.02 1.92; O 1.45 2.92 1.10"}, "highest_top": {"distance_from_the_lowest_site_Å": 7.3, "film's_bonds_changed_since_then": {"broken": {"Si–C": 1, "C–H": 7}, "made": {"Si–C": 2, "C–H": 7}}, "neighbours_Å": "H 1.58, H 1.74, H 1.85, H 1.90, C 2.10, O 2.59, Si 2.68", "guest's_Bader_charge_e": 0.5, "cell's_moment_μB": 0, "highest_filled_level": {"over_the_film's_valence_edge_eV": 2.47, "share_on_the_guest": 0.58}, "lowest_empty_level": {"over_the_film's_valence_edge_eV": 5.51, "share_on_the_guest": 0.34}, "film's_strain_energy_eV": 7.99, "atoms_within_3.6_Å_of_the_guest_xyz": "H 1.34 0.37 -0.76; H 1.31 -1.07 0.42; H -0.85 1.62 -0.32; H 0.83 1.29 1.13; C -0.47 -1.67 -1.17; C -1.57 1.21 -1.15; C 0.92 -1.74 1.34; H -0.12 -1.94 1.56; C 0.10 1.65 1.95; O -2.27 0.11 1.24; H -1.05 -2.33 -0.52; Si -0.45 0.55 -2.59; H 0.43 -2.20 -1.48; H -1.06 -1.60 -2.08; H 1.39 -1.35 2.24; Si -2.94 0.40 -0.24; Si -1.49 0.82 2.50; H -0.10 2.69 1.69; H -1.77 2.21 -1.53; O 0.81 -0.34 -3.21; H 0.78 1.65 2.80; O -3.33 -1.08 -0.76"}, "hops": [{"top_eV": 2.22, "neighbours_at_the_top_Å": "H 1.57, H 1.73, C 1.90, H 1.92", "next_site_eV": 0.23, "neighbours_there_Å": "H 1.58, H 1.58, C 1.98, C 1.99", "guest_moves_Å": 0.9, "film's_largest_move_Å": 2.6}, {"top_eV": 2.69, "top_is": "the highest point of a pull or a band, as no saddle converged", "neighbours_at_the_top_Å": "H 1.58, H 1.67, C 1.93", "next_site_eV": 0.34, "neighbours_there_Å": "H 1.58, H 1.59, C 2.00, C 2.01", "guest_moves_Å": 2.4, "film's_largest_move_Å": 4.2, "lesser_sites_passed": 5}, {"top_eV": 2.52, "top_is": "the highest point of a pull or a band, as no saddle converged", "neighbours_at_the_top_Å": "H 1.60, H 1.64, C 1.98", "next_site_eV": 0.67, "neighbours_there_Å": "H 1.55, H 1.58, C 2.00, C 2.02", "guest_moves_Å": 0.2, "film's_largest_move_Å": 2.6}, {"top_eV": 2.62, "top_is": "the highest point of a pull or a band, as no saddle converged", "neighbours_at_the_top_Å": "H 1.55, H 1.58, H 1.72, C 2.02, C 2.10, O 2.65", "next_site_eV": 0.73, "neighbours_there_Å": "H 1.56, H 1.57, C 2.06, C 2.09, O 2.41, O 2.62", "guest_moves_Å": 2.1, "film's_largest_move_Å": 2.6, "lesser_sites_passed": 1}, {"top_eV": 2.5, "top_is": "the highest point of a pull or a band, as no saddle converged", "neighbours_at_the_top_Å": "H 1.55, H 1.64, C 2.09, O 2.61, O 2.61", "next_site_eV": 0.35, "neighbours_there_Å": "H 1.58, C 1.96, C 2.06, H 2.07, Si 2.24", "guest_moves_Å": 3.3, "film's_largest_move_Å": 6.3, "lesser_sites_passed": 8}, {"top_eV": 2.71, "neighbours_at_the_top_Å": "H 1.58, H 1.74, H 1.85, H 1.90, C 2.10, O 2.59, Si 2.68", "next_site_eV": 1.28, "neighbours_there_Å": "H 1.64, H 1.64, H 1.90, C 2.09, O 2.15, O 2.17, C 2.19", "guest_moves_Å": 5.5, "film's_largest_move_Å": 7.6, "lesser_sites_passed": 9}], "film's_bonds_changed_at_the_end": {"broken": {"Si–C": 1, "C–H": 8}, "made": {"Si–C": 2, "C–H": 7}}, "lasting_change_in_the_film_eV": 0.46}}, "cell 3": {"search": "341 pulls (140 of them drawing together atoms of the film that had lost a bond) and 14 bands met 290 sites and 14 converged saddles, in 23,277 force calls, of which the last 7,972 gained little or nothing.", "barrier_eV": {"r²SCAN": 3.43, "r²SCAN+rVV10": 3.35, "PBEsol": 2.84, "HSE06": 3.56, "DD-PBE0": 3.58}, "r²SCAN": {"lowest_site": {"film's_bonds_changed": {"broken": {"Si–C": 1, "C–H": 1}}, "neighbours_Å": "H 1.59, C 1.98, C 1.99, Si 2.29", "guest's_Bader_charge_e": 0.04, "cell's_moment_μB": 0, "highest_filled_level": {"over_the_film's_valence_edge_eV": 1.99, "share_on_the_guest": 0.68}, "lowest_empty_level": {"over_the_film's_valence_edge_eV": 4.45, "share_on_the_guest": 0.36}, "film's_strain_energy_eV": 8.8, "atoms_within_3.6_Å_of_the_guest_xyz": "H -0.59 0.43 -1.41; C -1.27 -1.07 1.08; C 1.88 -0.64 -0.08; Si 0.08 2.03 1.07; H -2.21 -0.49 1.03; H 2.32 -0.58 0.93; H 1.91 -1.68 -0.42; H -1.42 -2.07 0.65; H -0.96 -1.15 2.13; O 0.75 1.85 2.56; Si 3.01 0.35 -1.18; O -1.40 2.70 1.30; O 0.96 3.21 0.34; H 0.66 -2.70 -2.27"}, "highest_top": {"distance_from_the_lowest_site_Å": 7.4, "film's_bonds_changed_since_then": {"broken": {"Si–C": 1, "C–H": 4}, "made": {"Si–C": 1, "C–H": 3}}, "neighbours_Å": "H 1.55, H 1.57, C 2.02, C 2.17, O 2.38, O 2.63", "guest's_Bader_charge_e": 0.18, "cell's_moment_μB": 0.0, "guest's_Hirshfeld_moment_μB": 0.27, "highest_filled_level": {"over_the_film's_valence_edge_eV": 2.47, "share_on_the_guest": 0.31}, "lowest_empty_level": {"over_the_film's_valence_edge_eV": 4.01, "share_on_the_guest": 0.46}, "film's_strain_energy_eV": 11.33, "atoms_within_3.6_Å_of_the_guest_xyz": "H 1.54 0.21 0.03; H 0.14 -0.78 -1.36; C 0.44 0.88 -1.76; C 1.01 -0.57 1.84; Si 0.18 -2.31 -0.32; O 0.04 2.36 0.33; O -2.46 -0.40 -0.83; Si -0.37 2.38 -1.28; H 0.26 -0.91 2.58; H 1.71 -1.39 1.67; H 1.56 0.25 2.27; H 1.00 0.50 -2.60; H -2.02 1.11 1.73; O -1.04 -2.63 -1.44; Si -2.98 1.15 -0.55; O -2.00 2.21 -1.28; O -0.30 -3.19 0.99; Si -2.51 -2.04 -1.01; O 1.56 -2.96 -0.88; Si 1.04 2.97 1.48; C -3.01 1.31 1.30"}, "hops": [{"top_eV": 2.4, "top_is": "the highest point of a pull or a band, as no saddle converged", "neighbours_at_the_top_Å": "H 1.67, H 1.90, O 2.33, Si 2.35, C 2.37", "next_site_eV": 0.58, "neighbours_there_Å": "H 1.56, C 2.02, C 2.06, H 2.25, Si 2.33", "guest_moves_Å": 2.4, "film's_largest_move_Å": 3.3}, {"top_eV": 2.78, "top_is": "the highest point of a pull or a band, as no saddle converged", "neighbours_at_the_top_Å": "H 1.70, H 2.03, C 2.25, Si 2.27", "next_site_eV": 0.43, "neighbours_there_Å": "H 1.58, C 2.00, C 2.05, Si 2.27", "guest_moves_Å": 2.1, "film's_largest_move_Å": 5.1, "lesser_sites_passed": 2}, {"top_eV": 2.89, "neighbours_at_the_top_Å": "H 1.57, C 2.08, O 2.11, O 2.38", "next_site_eV": 0.88, "neighbours_there_Å": "H 1.55, H 1.57, C 2.03, C 2.08, O 2.46, O 2.52", "guest_moves_Å": 1.9, "film's_largest_move_Å": 2.9, "lesser_sites_passed": 3}, {"top_eV": 2.66, "neighbours_at_the_top_Å": "H 1.58, C 2.05, O 2.11, O 2.50", "next_site_eV": 1.03, "neighbours_there_Å": "H 1.57, H 1.64, C 1.84, C 2.11, Si 2.35, O 2.54", "guest_moves_Å": 4.3, "film's_largest_move_Å": 5.6, "lesser_sites_passed": 6}, {"top_eV": 3.43, "top_is": "the highest point of a pull or a band, as no saddle converged", "neighbours_at_the_top_Å": "H 1.55, H 1.57, C 2.02, C 2.17, O 2.38, O 2.63", "next_site_eV": 1.01, "neighbours_there_Å": "H 1.54, C 2.03, C 2.09, Si 2.25, O 2.47", "guest_moves_Å": 2.0, "film's_largest_move_Å": 4.5, "lesser_sites_passed": 3}, {"top_eV": 2.71, "top_is": "the highest point of a pull or a band, as no saddle converged", "neighbours_at_the_top_Å": "H 1.58, O 2.03, C 2.04, C 2.15", "next_site_eV": 0.73, "neighbours_there_Å": "H 1.58, C 1.97, C 2.02, Si 2.27", "guest_moves_Å": 2.7, "film's_largest_move_Å": 4.3, "lesser_sites_passed": 2}], "film's_bonds_changed_at_the_end": {"broken": {"Si–C": 1, "C–H": 6}, "made": {"Si–C": 1, "C–H": 6}}, "lasting_change_in_the_film_eV": 0.08}}}, "doubts": ["Some of these results are doubtful; see the notes after them."], "notes_on_the_results": {"doubts": ["The highest top in cell 1 is the highest point of a pull or a band, as no saddle converged, so it's rough.", "The search in cell 1 was still finding lower chains or sites near its end.", "At the highest top in cell 3, the state in DD-PBE0 has opposite spins on different atoms, but the structure was found without spin.", "The highest top in cell 3 is the highest point of a pull or a band, as no saddle converged, so it's rough."]}, "run_times": ["further relaxations at one charge, in r²SCAN at the searches' cutoff, in our DFT code, 3 runs (144 atoms): 158 to 186 s each on one H100.", "a stretch of the search for hops, in r²SCAN at the searches' cutoff, in our DFT code, 10 runs (144 atoms): 359 to 3,697 s each on one H100.", "searches for saddles and their ends with a learned potential, and not DFT, 8 runs (144 atoms): 565 to 1,163 s each on one shared H100.", "bands that could complete a lower chain, in r²SCAN at the searches' cutoff, in our DFT code, 2 runs (144 atoms): 23 to 44 s each on one H100.", "single points in r²SCAN, with the search for lower states, in our DFT code, 13 runs (143 to 144 atoms): 55 to 1,273 s each on 8 vCPUs (AMD EPYC 9755).", "single points in r²SCAN, then r²SCAN+rVV10, then PBEsol, with the search for lower states, in our DFT code, 8 runs (144 atoms): 201 to 901 s each on 8 vCPUs (AMD EPYC 9755).", "single points in HSE06, then DD-PBE0, with the search for lower states, in our DFT code, 8 runs (144 atoms): 35 to 95 s each on one H100.", "relaxations of the film with the guest taken out, in r²SCAN at the searches' cutoff, in our DFT code, 4 runs (143 atoms): 401 to 704 s each on 4 vCPUs (AMD EPYC 9755)."]}